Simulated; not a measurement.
{"formula": "Mn2Pd9Bi", "space_group": "P4/mmm", "property": "magnetic moments under pressure", "method": {"name": "r²SCAN, from cells of slightly less and more volume with the shape and atoms relaxed, at 0 K", "program": "dft", "known_error": "In our tests of r²SCAN on three strongly magnetic metals, the net moment's fall with pressure was within 12% of the measured one in two of them, but three times too small in YFe₂, and in 29 crystals whose d ln m/d ln V was 1 or more, another meta-GGA found no magnetic order in half, and typically differed by a factor of two in the rest."}, "notes": ["The values leave out spin–orbit coupling.", "The remaining notes are on the crystal's structure and ground state.", "r²SCAN can give a metal moments that are too large, or that the real one lacks, and can choose the wrong order."], "caution": "The crystal's structure or ground state is in some doubt; see the notes after the results.", "values": {"log_moment_slope_with_log_volume": 0.32, "hydrostatic_bulk_modulus_GPa": 154}, "structure": {"cell": {"a": 3.981, "c": 11.837}, "sites": [["Mn", "2g", 0, 0, 0.3416], ["Pd", "1c", 0.5, 0.5, 0], ["Pd", "2e", 0, 0.5, 0.5], ["Pd", "2h", 0.5, 0.5, 0.3385], ["Pd", "4i", 0, 0.5, 0.1784], ["Bi", "1a", 0, 0, 0]], "relaxed_in": "r²SCAN", "starting_structure": "a calculated one from the Alexandria database"}, "ground_state": {"method": "r²SCAN", "program": "dft", "energy_above_hull_meV_per_atom": 6, "magnetic_order": "ferromagnetic", "kind_of_order_is_decided_in_this_method": false}, "notes_on_the_results": {"notes": ["With 2% less and more volume (steps of 0.02 in ln V), and the shape and atoms relaxed, in the same magnetic order, the pressure changes by +3.25 and −2.92 GPa, which is a bulk modulus of 154 GPa. Each 1% of volume changes a by 0.31% and c by 0.39%.", "The integral of the spin density's size, which is 0.88 μB per atom, changes by −0.66% when squeezed and by +0.64% when stretched, so d ln m/d ln V is 0.32. The net moment changes by −0.080 and +0.079 μB per formula unit.", "The remaining notes are on the crystal's structure and ground state.", "The magnetic order is undecided, since the lowest states are too close to rank with confidence."]}, "run_times": {"this_property": ["r²SCAN relaxation in a fixed cell, 7 runs (12 atoms, 486 k-points, spin-polarised): from 12 s (1 step) to 49 s (2 steps) on 16 vCPUs, summing to 3.3 min."]}}